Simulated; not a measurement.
{"property": "adsorption energy", "adsorbate": "AlMe3", "adsorbate_name": "trimethylaluminium", "adsorbate_formula": "C3H9Al", "surface": "Ru(0001), with a quarter layer of O in hcp hollows (2×2)", "series": ["Adsorption of the methylaluminium chlorides on Ru(0001), with a quarter layer of O in hcp hollows (2×2), changing the number of Cl", "Adsorption of compounds of Al on Ru(0001), with a quarter layer of O in hcp hollows (2×2), changing the ligands", "Adsorption of the compounds MMe3 on Ru(0001), with a quarter layer of O in hcp hollows (2×2), changing the central atom M", "Adsorption of AlMe3 on metals with adsorbed O, changing the metal, with its usual cover of O", "Adsorption of AlMe3 on the metals, nitrides and oxides that meet in selective deposition, changing the surface", "Adsorption of AlMe3 on Ru(0001), changing how the surface is ended"], "definition": "The energy of the slab with one adsorbate, less those of the relaxed clean slab and the free adsorbate, so that a negative one means binding. It has no zero-point, thermal or spin–orbit term.", "method": "Plane-wave PAW DFT, with a dipole correction and Gaussian smearing of 0.2 eV, extrapolated to none. r²SCAN+rVV10 relaxed the slabs at a cutoff of 570 eV with a shifted 2×2 mesh, and their energies are single points with a shifted 3×3 mesh. rev-vdW-DF2 and vdW-DF2 each relaxed the lowest structure and its references again, with no search of its own (so a looser form may be lower in it) and with the slab scaled to its own lattice, at 510 eV (570 for vdW-DF2). The free adsorbate is in a box, at Γ with 0.01 eV of smearing, relaxed from a conformer that the learned potential OrbMol chose. The DFT code's cutoffs are the middle of a smooth edge, and its single points have its search for lower electronic states. The slab's runs have no spin.", "slab": "The slab was cut from the bulk crystal, with 4 atomic layers. The lowest 2 are held at the bulk's places. Its cell has 64 Ru and 4 O, and one adsorbate on one side, which is 0.99 per nm².", "search": "The learned potential PET-MAD with D3 and another learned potential proposed poses from 240 starts and 48 further moves. DFT took a few steps in 13 trials, and went on to relax 7. The search was for the whole molecule, and didn't look for its reactions, whose products may lie much lower. Starts were put in contact, so a barrier may lie between the gas and a structure here.", "known_errors": "This sort of face wasn't checked against measurements. On others r²SCAN+rVV10 mostly bound small adsorbates too strongly, with mean errors of 23% for atoms, radicals and CO on bare metals, 31% for other molecules there and 41% on bare conducting compounds. Against the RPA on its own structures, on Cu, Ru, Mo and TiN, r²SCAN+rVV10 bound molecules more strongly by 0.42 eV on average (44%, in 38 cases), and atoms and radicals by 0.45 eV (12%, in 17). rev-vdW-DF2 did so by 21% and 13%. In 70 random cases, two searches that were at least as thorough as this one differed by over 0.05 eV in five (by up to 1.2 eV, or about 50%), and in a sixth only one of them found a minimum with the molecule whole. So a lower structure is missed in a few per cent or more. In 25 cases, 1.3 to 2 times the area moved the energy by 0.02 eV on average (1%), and 0.19 at most. On ten metallic faces two more held layers moved CO's and O's energies by 0.06 eV on average (2%), and by 0.13 at most.", "notes": ["The energies count from a single molecule, but its vapour can be largely dimers or larger clusters, from which it would bind less strongly."], "doubts": ["Some of these results are doubtful; see the notes after them."], "adsorption_energy_eV": {"r²SCAN+rVV10": -1.83, "rev-vdW-DF2": null, "vdW-DF2": null}, "why_null": {"rev-vdW-DF2": "It didn't keep this form in that functional. It is split into C2H6Al (bonded to the surface's O and Ru) and CH3 (bonded to the surface's Ru). Within the adsorbate 1 Al–C bond opened.", "vdW-DF2": "It didn't keep this form in that functional. It is split into C2H6Al (bonded to the surface's O) and CH3 (bonded to the surface's Ru). Within the adsorbate 1 Al–C bond opened."}, "the_same_from_half_of_Al2Me6_eV": {"r²SCAN+rVV10": -1.27, "rev-vdW-DF2": null, "vdW-DF2": null}, "lower_product_from_another_start": {"about": "So in r²SCAN+rVV10 the whole adsorbate is at best metastable. The barrier to this wasn't calculated and may be high, and other products may lie lower.", "binding": "It is split into C2H6Al (bonded to the surface's O and Ru) and CH3 (bonded to the surface's Ru). Within the adsorbate 1 Al–C bond opened.", "energy_from_the_same_zero_eV": {"r²SCAN+rVV10": -2.34, "rev-vdW-DF2": -2.0, "vdW-DF2": -1.1}}, "in_r²SCAN+rVV10": {"geometry": {"about": "A bond here is a distance within 0.4 Å of the sum of two covalent radii, or 0.3 Å with H.", "binding": "Its Al is bonded to 1 O and 1 Ru of the surface; 2 of its C are each bonded to 1 Ru of the surface.", "bonds_to_the_surface": {"adsorbate Al (which had bonds to 3 C) to surface Ru": {"ang": [2.61], "bond_index_ICOBI": [0.28]}, "adsorbate Al (which had bonds to 3 C) to surface O (which had bonds to 3 Ru)": {"ang": [1.86], "bond_index_ICOBI": [0.48]}, "adsorbate C (which had bonds to 1 Al and 3 H) to surface Ru (which had 1 O among its neighbours)": {"ang": [2.22], "bond_index_ICOBI": [0.51]}, "adsorbate C (which had bonds to 1 Al and 3 H) to surface Ru": {"ang": [2.29], "bond_index_ICOBI": [0.41]}}, "height_of_its_lowest_Al_over_the_outermost_O_ang": 0.98, "its_most_changed_bonds_free_and_adsorbed_ang": {"Al–C": [[1.953, 2.372], [1.953, 2.144], [1.953, 1.949]], "C–H": [[1.095, 1.115], [1.095, 1.106], [1.095, 1.091], [1.095, 1.093]]}, "angles_free_and_adsorbed_deg": {"at its bonded Al": [[120.0, 120.0, 120.0], [95.0, 99.4, 112.4]]}, "largest_move_in_the_slab_but_for_H_ang": {"O": 0.2}, "shortest_distance_to_its_periodic_images_ang": 5.83}, "parts_of_the_energy_eV": {"straining_the_slab": 0.52, "straining_the_adsorbate": 3.54, "between_its_periodic_images_without_the_slab": -0.01, "joining_the_two_in_those_shapes": -5.88}, "rVV10's_term_within_the_whole_eV": -0.63, "bader_charges_e": {"net_on_the_adsorbate's_atoms": 0.75, "at_its_closest_bonds_before_and_after": {"adsorbate Al (which had bonds to 3 C)": [2.35, 2.38], "surface O (which had bonds to 3 Ru)": [-0.93, -1.2], "surface Ru (which had 1 O among its neighbours)": [0.24, 0.2], "adsorbate C (which had bonds to 1 Al and 3 H)": [-0.75, -0.39]}}, "dipole_of_the_free_adsorbate_debye": 0.0, "work_function_clean_and_covered_eV": [5.29, 4.6], "d_band_centre_of_the_clean_site_from_the_fermi_level_eV": {"Ru": -1.64}, "other_relaxed_structures": [{"binding": "Its Al is bonded to 1 O of the surface; 1 of its H is bonded to 1 Ru of the surface.", "closest_bonds": ["adsorbate Al (which had bonds to 3 C) to surface O (which had bonds to 3 Ru), 1.91 Å", "adsorbate H (which had bonds to 1 C) to surface Ru, 2.01 Å"], "energy_from_the_same_zero_eV": -1.67}], "structure": {"about": "In Å, from the slab's nearest atom, with z along the outward normal.", "cell_ang": [[10.788, 0.0, 0.0], [-5.394, 9.343, 0.0], [0.0, 0.0, 28.0]], "adsorbate": ["Al -1.44 0.79 0.88", "C -3.16 2.06 1.02", "H -3.77 2.95 0.89", "H -2.46 2.40 1.80", "H -3.81 1.30 1.46", "C -1.61 -0.17 2.56", "H -2.51 -0.79 2.56", "H -1.68 0.49 3.44", "H -0.75 -0.84 2.72", "C 0.13 2.57 1.01", "H 1.19 2.79 1.14", "H -0.44 3.48 1.24", "H -0.04 1.87 1.86"], "nearest_atoms_of_the_slab": ["O 0.00 0.00 0.00", "Ru 0.00 1.85 -1.09", "Ru -2.72 1.72 -1.20", "O -2.71 4.87 -0.14", "Ru -4.15 4.02 -1.28", "O -5.42 0.15 -0.13", "Ru -1.43 -0.70 -1.31", "Ru -1.30 4.05 -1.29", "Ru 1.28 4.05 -1.30", "O 2.69 4.84 -0.13", "Ru -5.43 1.81 -1.27", "Ru 2.67 1.71 -1.36", "Ru -3.99 -0.67 -1.26", "Ru -6.68 4.00 -1.26", "Ru 1.42 -0.67 -1.28"]}}, "orbital_levels_from_the_vacuum_eV": {"about": "An empty level within 1.2 eV of the vacuum is left out.", "r²SCAN+rVV10": {"free_adsorbate": {"highest_filled": -6.51}}}, "notes_on_the_results": {"doubts": ["It counts as whole, but has 1 Al–C bond stretched by over 18%, and so has gone part of the way to a reaction."]}, "runs_below": "They are those on the slab with its adsorbate, and any that ran out of memory. The references' had like inputs, and are left out with their warnings. The first steps were stopped after six on purpose, which the DFT code can call a failure.", "run_times": ["relaxations with a learned potential, and not DFT (81 atoms): 25 s on one shared H100.", "search for poses with the learned potential PET-MAD-S 1.6.0 and D3 (81 atoms): 1,059 s on 16 vCPUs (AMD EPYC).", "r²SCAN+rVV10 first steps from several poses in the DFT code, 4 runs (81 atoms): 705 to 1,274 s each on 8 vCPUs (AMD EPYC).", "r²SCAN+rVV10 relaxation, 6 runs (81 atoms): 191 to 1,228 s each on 8 vCPUs (AMD EPYC, Intel Xeon).", "r²SCAN+rVV10 single point, 3 runs (81 atoms): 475 to 1,116 s each on 8 vCPUs (AMD EPYC).", "rev-vdW-DF2 relaxation, 2 runs (81 atoms): 454 to 1,133 s each on 8 vCPUs (AMD EPYC).", "rev-vdW-DF2 single point, 2 runs (81 atoms): 158 to 212 s each on 8 vCPUs (AMD EPYC).", "vdW-DF2 relaxation, 2 runs (81 atoms): 1,002 to 1,153 s each on 8 vCPUs (AMD EPYC).", "vdW-DF2 single point, 2 runs (81 atoms): 153 to 164 s each on 8 vCPUs (AMD EPYC).", "run in the DFT code that needed more memory: 50 s on 8 vCPUs (AMD EPYC)."]}